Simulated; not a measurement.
{"formula": "SrFeAlO4", "space_group": "I-4", "property": "electric field gradients and quadrupole couplings", "method": {"name": "r²SCAN+U (U = 2.5 eV on Fe)", "program": "dft", "known_error": "In our tests on 74 crystals, none a known magnet or with a U, 83 quadrupole couplings lay typically 10% from the measured ones, but small ones can be far off, and in four salts with nearly degenerate d orbitals Fe's Mössbauer splittings were mostly 1.6 to 3 times too large."}, "notes": ["The gradients are for atoms at rest. Vzz is the tensor's principal value of largest size. A coupling is the size of eQVzz/h, for the isotope's tabulated quadrupole moment Q (Stone, IAEA, INDC(NDS)-0833, 2021).", "The gradients are those of the magnetic state, whose order, uneven filling of the orbitals or slight distortion can give a site a gradient or an asymmetry that the structure's symmetry forbids. Where it makes a site's atoms differ, the largest is given. An NQR line leaves out the hyperfine field of that order, which would split it.", "The remaining notes are on the crystal's structure and ground state.", "In our tests on oxides, the gap in r²SCAN with a U missed measured ones by 0.5 eV on average, and was about as often too wide as too narrow.", "r²SCAN+U can choose the wrong magnetic order, or give one to a crystal that really has none."], "values": {"sites": {"Sr": {"Vzz_1e21_V_per_m2": 6.12, "asymmetry": 0.01, "isotope": "87Sr", "quadrupole_coupling_size_MHz": 45.1, "highest_NQR_line_MHz": 7.52}, "Fe": {"Vzz_1e21_V_per_m2": 6.28, "asymmetry": 0.01}, "Al": {"Vzz_1e21_V_per_m2": 1.03, "asymmetry": 0.0, "Vzz_axis": "along c", "isotope": "27Al", "quadrupole_coupling_size_MHz": 3.65, "highest_NQR_line_MHz": 1.1}, "O": {"Vzz_1e21_V_per_m2": 2.81, "asymmetry": 0.27, "isotope": "17O", "quadrupole_coupling_size_MHz": 1.74, "highest_NQR_line_MHz": 0.514}}}, "structure": {"cell": {"a": 5.365, "c": 7.281}, "sites": [["Sr", "2a", 0, 0, 0], ["Fe", "2c", 0, 0.5, 0.25], ["Al", "2b", 0, 0, 0.5], ["O", "8g", 0.152, 0.2333, 0.3708]], "relaxed_in": "r²SCAN+U (U = 2.5 eV on Fe)", "starting_structure": "a calculated one from the Alexandria database"}, "ground_state": {"method": "r²SCAN+U", "program": "dft", "energy_above_hull_meV_per_atom": 108, "magnetic_order": "antiferromagnetic"}, "notes_on_the_results": {"notes": ["By Löwdin's projections, Al's p orbital along the axis of Vzz holds 0.42 electrons, and the two across it 0.42 each on average. These counts move charge from anions to cations, so they compare only between sites with like neighbours, and to about 0.03 electron. In our tests an imbalance of under 0.2 electron followed the gradient poorly."]}, "run_times": {"this_property": ["r²SCAN+U single point with electric field gradients (14 atoms, 192 k-points, spin-polarised): 20 s on 16 vCPUs (AMD EPYC).", "r²SCAN+U single point (14 atoms, 192 k-points, spin-polarised): 22 s on 16 vCPUs (AMD EPYC).", "Together these used 11 vCPU-minutes."]}}